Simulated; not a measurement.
{"formula": "MgRhPt2", "space_group": "Cmmm", "property": "electric field gradients and quadrupole couplings", "method": {"name": "r²SCAN", "program": "dft", "known_error": "These runs use's own PAW data, which differ from the ground state's."}, "notes": ["The gradients are for atoms at rest. Vzz is the tensor's principal value of largest size. A coupling is the size of eQVzz/h, for the isotope's tabulated quadrupole moment Q (Stone, IAEA, INDC(NDS)-0833, 2021).", "Spin–orbit coupling is left out, which can move the gradients at and beside Pt. In our tests it moved some heavy elements' by next to nothing, and Bi's in Bi₂Se₃ by over half.", "We haven't compared a gradient at Pt with measurement, so the known error doesn't cover it."], "caution": "Some of these results are doubtful; see the notes after them.", "values": {"sites": {"Mg": {"Vzz_1e21_V_per_m2": 1.01, "asymmetry": 0.13, "isotope": "25Mg", "quadrupole_coupling_size_MHz": 4.88, "highest_NQR_line_MHz": 1.46}, "Rh": {"Vzz_1e21_V_per_m2": 5.41, "asymmetry": 0.0}, "Pt": {"Vzz_1e21_V_per_m2": 10.4, "asymmetry": 0.54, "Vzz_axis": "at 35° to its shortest bond (to Mg)"}}}, "structure": {"cell": {"a": 5.553, "b": 7.656, "c": 2.787}, "sites": [["Mg", "2a", 0, 0, 0], ["Rh", "2b", 0.5, 0, 0], ["Pt", "4f", 0.25, 0.25, 0.5]], "relaxed_in": "r²SCAN", "starting_structure": "a calculated one from the Alexandria database"}, "ground_state": {"method": "r²SCAN", "program": "dft", "energy_above_hull_meV_per_atom": 19, "magnetic_order": "none"}, "notes_on_the_results": {"notes": ["By Löwdin's projections in the DFT code, Pt's d orbitals hold 9.10 electrons, and dxy + dx²−y² − (dxz + dyz)/2 − dz² is −0.16, with z along the axis of Vzz. These counts move charge from anions to cations, so they compare only between sites with like neighbours, and to about 0.03 electron. A positive imbalance makes Vzz more positive, but uneven p orbitals, which aren't counted, often outweigh it.", "The gradient at Pt is what is left of large parts that cancel.", "At Mg and Rh, a coarser mesh of k-points may change the gradient by up to a quarter, or by 0.04 × 10²¹ V/m² where it is small."]}, "run_times": {"this_property": ["r²SCAN single point with electric field gradients (4 atoms, 16,800 k-points): 4.3 min on 4 vCPUs (Intel Xeon).", "r²SCAN single point with electric field gradients on a coarser k-mesh as a check (4 atoms, 6,750 k-points): 1.8 min on 4 vCPUs (Intel Xeon).", "r²SCAN single point (4 atoms, 3,456 k-points): 30 s on 4 vCPUs (AMD EPYC).", "Together these used 26 vCPU-minutes."]}}